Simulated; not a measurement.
{"formula": "MnPt3", "space_group": "Pm-3m", "property": "phonon-limited electrical resistivity", "method": {"name": "Harmonic phonons and their coupling to each spin's electrons by linear response in PBEsol, without spin–orbit coupling, and then the Boltzmann equation with the spins held in the ground state's order, whose result our own script scales to the converged plasma energies", "program": "dft", "known_error": "It leaves out magnons and disorder of the spins, and in our tests it gave 0.24 to 0.79 times the measured resistivities of seven magnets that are ordered at 300 K, and Fe's current a polarisation of 21%, against 77% measured in a film (arXiv:2412.20531)."}, "notes": ["The mesh of phonons stands for a supercell 12 Å wide.", "The current is shared between the spins by Ziman's formula, as if only phonons scattered, and no collision flipped a spin.", "Magnons and disorder of the spins are left out. They add to the resistivity and mix the two spins' currents, the more so the nearer the ordering temperature is, which isn't calculated here. Spin–orbit coupling, which mixes the spins, is left out too, and may matter with Pt.", "A magnet's phonons are interpolated plainly, with no correction from the mesh for the Fermi surface, which can put λ a fifth or more off.", "These numbers are for spins that are held in order, which can itself make directions differ. If the real crystal orders only below 300 K, or not at all, then at 300 K its current isn't polarised, and any disordered moments may scatter more than the phonons do.", "It's in PBEsol since the DFT code's linear response in r²SCAN doesn't take magnets.", "The remaining notes are on the crystal's structure and ground state.", "r²SCAN can give a metal moments that are too large, or that the real one lacks, and can choose the wrong order."], "caution": "Some of these results are doubtful; see the notes after them.", "values": {"resistivity_300K_microohm_cm": 7.7, "current_weighted_mean_free_path_300K_nm": 14, "currents_spin_polarisation_towards_the_majority_percent": 50, "carriers_by_spin": {"majority": {"plasma_energy_eV": 5.1, "states_at_fermi_level_per_eV_per_atom": 0.46, "electron_phonon_coupling_lambda": 0.27, "transport_electron_phonon_coupling": 0.25}, "minority": {"plasma_energy_eV": 3.5, "states_at_fermi_level_per_eV_per_atom": 0.31, "electron_phonon_coupling_lambda": 0.33, "transport_electron_phonon_coupling": 0.35}}}, "structure": {"cell": {"a": 3.909}, "sites": [["Mn", "1a", 0, 0, 0], ["Pt", "3c", 0, 0.5, 0.5]], "relaxed_in": "r²SCAN", "starting_structure": "a measured one from the Crystallography Open Database"}, "measured": ["The measured Curie temperature is about 390 K, on a bulk sample (quoted by Meng et al., arXiv:2604.06619, 2026)."], "ground_state": {"method": "r²SCAN", "program": "dft", "energy_above_hull_meV_per_atom": 0, "magnetic_order": "ferromagnetic"}, "notes_on_the_results": {"notes": ["The values aren't for the structure given, but for the one to which it relaxes again in PBEsol, where its volume is 2.7% smaller. The moments within its atoms' spheres are 10% smaller than the ground state's, and its net moment is 4.19 μB per formula unit, against the ground state's 4.55.", "Any mean free path isn't scaled to the converged plasma energies, and its convergence wasn't checked. With an eighth of the points on the mesh for the Fermi surface, the resistivity differs by 1%. For any spin that carries much of the current, the full mesh's density of states is within 3% of the converged one. The phonons' own mesh wasn't refined. The phonons were calculated directly at none of the wavevectors that would double the primitive cell, so an instability there could be missed.", "The remaining notes are on the crystal's structure and ground state.", "Learned potentials relaxed some other structures of this formula and put them higher, and DFT didn't calculate them, so one may still be lower."]}, "run_times": {"this_property": ["PBEsol single point (4 atoms, 128 k-points, spin-polarised): 5 s on 4 vCPUs (AMD EPYC).", "PBEsol relaxation, 2 runs (4 atoms, spin-polarised, 5 steps): 7 s (686 k-points) and 17 s (3,456 k-points) on 4 vCPUs (AMD EPYC).", "PBEsol DFPT electron–phonon coupling with its ground state and Boltzmann resistivity (4 atoms, 9×9×9 k-mesh, 3×3×3 q-mesh, 26×26×26 fine k- and q-mesh, spin-polarised): 6.1 min on 16 vCPUs (AMD EPYC).", "Together these used 99 vCPU-minutes."]}}